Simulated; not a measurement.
{"formula": "Sr2Ca2Bi2Se", "space_group": "I4/mmm", "property": "phonon spectrum", "method": {"name": "harmonic phonons by finite displacements in r²SCAN+rVV10", "program": "Our DFT code for the forces and phonopy 4.13 for the interpolation, with our own scripts for the force constants and sums", "known_error": "In our tests of r²SCAN, 11 of 136 crystals with a measured structure had an imaginary mode, and in 7 crystals whose lowest mode was at 20i to 73i cm⁻¹, VASP's lay within 9 cm⁻¹ of it."}, "notes": ["The force constants are from frozen waves at 4 distinct wavevectors, on a superlattice that is at least 10 Å across.", "The LO–TO splitting is from Born charges and ε∞ found by perturbation theory in our DFT code with r²SCAN.", "The optical frequencies at Γ are without the shift of the longitudinal modes.", "The zone's boundary is listed only where a wave doubles the cell.", "The dispersion's lines are in the reciprocal axes of the conventional cell, and run from Γ up to the wave that doubles the primitive cell. A point with * is interpolated, which is least sure for the lowest branches, and can make a real mode imaginary. At ζ = 0 the longitudinal modes have their shift for that direction.", "A negative frequency is an imaginary one.", "Wavevectors q are in the reciprocal axes of the conventional cell.", "The vibrations are calculated without spin–orbit coupling, which can shift them with such heavy atoms.", "The remaining notes are on the crystal's structure and ground state.", "The ground state's two gaps alone don't show whether spin–orbit coupling has inverted the bands.", "Without spin–orbit coupling, the gap in r²SCAN+rVV10 of a compound of Pb, Bi or Po can be far wider than the real one, as it is in PbTe and Bi₂Te₃.", "With spin–orbit coupling a gap in r²SCAN+rVV10 is usually too narrow, unless the bands are inverted, so it needn't be nearer the real one than the gap without."], "caution": "Some of these results are doubtful; see the notes after them.", "values": {"has_imaginary_modes": true, "most_imaginary_frequency_cm-1": -60, "most_imaginary_at": "q = (1/2, 1/2, 0)", "highest_frequency_cm-1": 358, "optical_frequencies_at_gamma_cm-1": [34, 34, 45, 45, 59, 59, 78, 78, 78, 79, 98, 98, 98, 120, 132, 158, 352, 352], "highest_longitudinal_frequency_at_gamma_cm-1": 358, "frequencies_at_zone_boundary_cm-1": {"q = (1/2, 1/2, 0)": [-60, -29, 23, 34, 49, 53, 54, 54, 61, 68, 69, 89, 91, 93, 130, 150, 162, 211, 212, 290, 346], "q = (0, 0, 1)": [24, 24, 34, 34, 42, 42, 56, 56, 65, 65, 78, 78, 79, 79, 99, 99, 149, 151, 157, 352, 352], "q = (1/2, 0, 1/2)": [26, 41, 43, 44, 45, 49, 58, 59, 62, 64, 73, 90, 91, 93, 116, 122, 141, 155, 215, 318, 352]}, "dispersion_cm-1": {"(ζ, 0, 0)": {"ζ = 0": [0, 0, 0, 34, 45, 45, 52, 59, 59, 78, 78, 79, 88, 98, 98, 120, 130, 132, 158, 352, 358], "ζ = 1/4*": [25, 28, 40, 40, 45, 45, 52, 55, 56, 76, 83, 83, 96, 96, 119, 120, 130, 157, 160, 343, 352], "ζ = 1/2*": [22, 41, 43, 45, 48, 49, 55, 57, 61, 70, 73, 90, 91, 92, 113, 127, 138, 155, 214, 319, 352], "ζ = 3/4*": [10, 35, 38, 43, 47, 48, 52, 61, 63, 68, 80, 82, 88, 97, 99, 135, 144, 156, 156, 341, 352], "ζ = 1": [24, 24, 34, 34, 42, 42, 56, 56, 65, 65, 78, 78, 79, 79, 99, 99, 149, 151, 157, 352, 352]}, "(ζ, ζ, 0)": {"ζ = 0": [0, 0, 0, 34, 45, 45, 52, 59, 59, 78, 78, 79, 88, 98, 98, 120, 130, 132, 158, 352, 358], "ζ = 1/8*": [20, 27, 33, 35, 44, 46, 53, 54, 59, 73, 78, 86, 97, 106, 110, 117, 130, 139, 158, 346, 357], "ζ = 1/4*": [21, 33, 37, 38, 43, 46, 49, 51, 56, 67, 75, 93, 95, 109, 130, 139, 148, 155, 164, 328, 353], "ζ = 3/8*": [-48, -17, 34, 35, 47, 49, 52, 52, 60, 67, 72, 92, 93, 97, 131, 152, 156, 190, 198, 305, 348], "ζ = 1/2": [-60, -29, 23, 34, 49, 53, 54, 54, 61, 68, 69, 89, 91, 93, 130, 150, 162, 211, 212, 290, 346]}, "(0, 0, ζ)": {"ζ = 0": [0, 0, 0, 34, 34, 45, 45, 59, 59, 78, 78, 78, 79, 98, 98, 102, 132, 150, 164, 352, 352], "ζ = 1/4*": [9, 9, 20, 33, 33, 45, 45, 59, 59, 77, 78, 78, 78, 98, 98, 100, 135, 150, 164, 352, 352], "ζ = 1/2*": [17, 17, 33, 33, 38, 44, 44, 58, 58, 73, 78, 78, 78, 94, 99, 99, 140, 150, 162, 352, 352], "ζ = 3/4*": [22, 22, 33, 33, 43, 43, 55, 57, 57, 68, 78, 79, 79, 85, 99, 99, 146, 151, 159, 352, 352], "ζ = 1": [24, 24, 34, 34, 42, 42, 56, 56, 65, 65, 78, 78, 79, 79, 99, 99, 149, 151, 157, 352, 352]}}, "density_of_states": {"bin_width_cm-1": 20, "percent_of_modes": [2, 10, 26, 12, 12, 5, 7, 9, 2, 1, 2, 0, 0, 0, 0, 2, 2, 6], "percent_imaginary": 2.8}, "mean_frequency_cm-1": null, "zero_point_energy_meV_per_atom": null, "vibrational_entropy_J_per_K_mol_atoms": null, "isochoric_heat_capacity_J_per_K_mol_atoms": null}, "structure": {"cell": {"a": 5.328, "c": 17.425}, "sites": [["Sr", "4e", 0, 0, 0.1771], ["Ca", "4c", 0, 0.5, 0], ["Bi", "4e", 0, 0, 0.3696], ["Se", "2a", 0, 0, 0]], "relaxed_in": "r²SCAN+rVV10", "starting_structure": "a calculated one from the Alexandria database"}, "ground_state": {"method": "r²SCAN+rVV10", "program": "our DFT code", "energy_above_hull_meV_per_atom": 77, "magnetic_order": "none"}, "notes_on_the_results": {"notes": ["There are imaginary modes at 1 of the 4 wavevectors that were calculated. The lowest calculated mode is 60i cm⁻¹ at q = (1/2, 1/2, 0). It has 100% of its kinetic energy on Ca, and moves the atoms mostly perpendicular to c. Ca moves furthest. So the crystal would distort at 0 K, unless zero-point motion prevents it. Heat can make such a structure stable, which harmonic phonons can't show.", "The sums over the modes don't count as values, since they need every mode to be real. With every imaginary mode, which is 2.8% of all, taken as a real one of the same size, the sums over the zone give a mean frequency of 106 cm⁻¹, a zero-point energy of 19.8 meV per atom, and at 298 K an entropy of 49.1 and a heat capacity of 24.1 J/(K·mol of atoms). The lowest gap in the spectrum runs from 215 to 290 cm⁻¹."]}, "run_times": {"this_property": ["Our DFT code, r²SCAN+rVV10 single point (7 atoms, 256 k-points): 30 s on 4 vCPUs (Intel Xeon).", "Our DFT code, r²SCAN+rVV10 single point, 24 runs: from 11 s (7 atoms, 256 k-points) to 56 s (14 atoms, 128 k-points) on 16 vCPUs, summing to 8.9 min.", "Our DFT code, r²SCAN DFPT permittivity and Born charges with their ground state (7 atoms, 100 k-points, further k-points of its own for the field's response): 22 s on 16 vCPUs (AMD EPYC).", "phonopy, phonon spectrum and thermal properties from given force constants (7 atoms): 2 s on 4 vCPUs (AMD EPYC).", "phonopy, phonon density of states from given force constants (7 atoms): 2 s on 4 vCPUs (AMD EPYC).", "phonopy, phonon dispersion from given force constants (7 atoms): 1 s on 4 vCPUs (AMD EPYC).", "Together these used 2.5 vCPU-hours."]}}